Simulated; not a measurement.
{"formula": "CsKB8O12F2", "space_group": "P321", "property": "relaxed structure and formation energy", "method": {"name": "r²SCAN", "program": "dft", "known_error": "On oxides and halides in our tests, it missed measured formation enthalpies by 0.07 eV per atom and volumes by 1% on average. Its competing phases and elements may have used any of our builds. Put on one zero, their energies agreed within 0.13 meV per atom in nine of ten, but about one magnetic run in fifty ended in another state."}, "notes": ["A learned potential took the relaxation's first steps, and DFT finished it. No distortion of lower symmetry was looked for, except any that an order of spins or orbitals brings, so the crystal may be unstable against one.", "The hull is built from a list of measured and predicted phases of these elements, in the same method. Most of those were relaxed by a learned potential and then loosely by DFT, which in a few left the potential's cell as it was.", "A label such as B1 counts that element's sites, in the structure's order.", "Our list of phases has no other structure of this formula, so none was compared.", "The gap in r²SCAN is typically 20 to 30% too narrow, by our tests."], "structure": {"cell": {"a": 6.619, "c": 7.608}, "sites": [["Cs", "1a", 0, 0, 0], ["K", "1b", 0, 0, 0.5], ["B", "2d", "1/3", "2/3", 0.237], ["B", "6g", 0.0976, 0.5964, 0.7024], ["O", "6g", 0.1255, 0.67, 0.2956], ["O", "6g", 0.168, 0.4325, 0.7001], ["F", "2d", "1/3", "2/3", 0.0488]], "relaxed_in": "r²SCAN", "before_relaxation": {"source": "a calculated one from the Open Quantum Materials Database", "space_group": "P321", "cell": {"a": 6.583, "c": 7.404}, "sites": [["Cs", "1a", 0, 0, 0], ["K", "1b", 0, 0, 0.5], ["B", "2d", "1/3", "2/3", 0.236], ["B", "6g", 0.0972, 0.5984, 0.7035], ["O", "6g", 0.1271, 0.6761, 0.2958], ["O", "6g", 0.1645, 0.4304, 0.7016], ["F", "2d", "1/3", "2/3", 0.0407]]}}, "values": {"formation_energy_eV_per_atom": -2.678, "energy_above_hull_meV_per_atom": 0, "cohesive_energy_eV_per_atom": 6.3, "band_gap_eV": 6.97, "gap_is_direct": false, "least_direct_gap_eV": 7.2, "density_g_per_cm3": 2.81, "volume_Å3_per_atom": 12.03, "magnetic_order": "none", "dimensions_of_bonding": 3, "is_polar": false, "nearest_neighbours_Å": {"B–O": 1.34, "B–F": 1.43, "K–O": 2.93, "Cs–O": 3.38}, "neighbours": {"Cs": "12 O (6 at 3.38 and 6 at 3.51 Å), 2 K at 3.80 Å and 6 F at 3.84 Å", "K": "12 O (6 at 2.93 and 6 at 3.11 Å)", "B1": "1 F at 1.43 Å and 3 O at 1.46 Å", "B2": "3 O (1 at 1.34, 1 at 1.38 and 1 at 1.39 Å)", "O1 and O2": "2 B at 1.34 to 1.46 Å (121 to 130° apart), 1 K at 2.93 to 3.11 Å and 1 Cs at 3.38 to 3.51 Å", "F": "1 B at 1.43 Å and 3 Cs at 3.84 Å"}, "shortest_distances_of_other_pairs_Å": {"K–B": 3.41, "Cs–B": 3.8}, "lowest_mixture_of_other_formulas": [{"formula": "CsB5O8", "space_group": "Pbca", "share_of_atoms": 0.583, "formation_energy_eV_per_atom": -2.592, "structure_is_from": "the Materials Project"}, {"formula": "K5B19O31", "space_group": "C2/c", "share_of_atoms": 0.229, "formation_energy_eV_per_atom": -2.596, "structure_is_from": "the Materials Project"}, {"formula": "KBF4", "space_group": "Pnma", "share_of_atoms": 0.125, "formation_energy_eV_per_atom": -3.254, "structure_is_from": "the Materials Project"}, {"formula": "B2O3", "space_group": "P3_121", "share_of_atoms": 0.062, "formation_energy_eV_per_atom": -2.544, "structure_is_from": "the Materials Project"}], "energy_above_that_mixture_meV_per_atom": -5}, "notes_on_the_results": {"notes": ["Through its 3 O and 1 F, B1 shares corners with 3 B (B–O–B 130°). Through its 3 O, B2 shares corners with 3 B (B–O–B 121 to 130°). That count leaves out Cs and K.", "The formation energy is relative to bcc Cs, bcc K, α-rhombohedral B, O₂ molecules and F₂ molecules.", "No moments survive from a start with parallel spins.", "The band gap is indirect, from L to Γ. The least direct gap lies at Γ."]}, "run_times": {"relaxation_and_ground_state": ["The learned potential PET-MAD, first guess at the structure, which DFT may not use (24 atoms): 11 s on 4 vCPUs (AMD EPYC).", "r²SCAN single point, 2 runs (24 atoms): 11 s (144 k-points) and 16 s (36 k-points, spin-polarised) on 4 vCPUs.", "r²SCAN relaxation (24 atoms, 36 k-points, 5 steps): 9 s on 4 vCPUs (AMD EPYC).", "r²SCAN single point with band energies, 2 runs (24 atoms, 36 k-points): 4 s (bands at 33 k-points) and 13 s (bands at 54 k-points) on 16 vCPUs.", "r²SCAN single point with band energies (24 atoms, 36 k-points, bands at 12 k-points): 7 s on 4 vCPUs (AMD EPYC).", "Together these used 8.1 vCPU-minutes."]}}